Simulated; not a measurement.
{"material": "amorphous SiO₂/largely crystalline HfO₂ with an oxide layer of 75% Pm and 25% Eu", "family": "dipole layers between amorphous silica and largely crystalline hafnia", "design": {"dopant": "Eu", "codopant": "Pm", "share": 75}, "added_cations_1e14_per_cm2": {"Eu": 1.81, "Pm": 5.44}, "method": "Learned potentials made this structure. NEP89 quenched the two films, and PET-MAD relaxed them, and then, with every mass set to 25 u, melted the middle of the stack at 5000 K, held it at 3200 K for 4.5 ps, cooled it to 1400 K in 9 ps and then to 100 K, and relaxed it. r²SCAN in VASP at 420 eV (PAW, Γ point, dipole correction) then relaxed it for up to 12 steps, towards 0.12 eV/Å. Atoms tagged 0 stayed where the potentials put them, and those tagged 2 moved as one body. A threshold shift is the vacuum step of a blank, which is the same stack with a layer of HfO₂, less this stack's. The learned potential is poor for open 4f shells, so it melted Y in place of Eu, and only the DFT relaxation tells the two apart. There Eu is trivalent, with its 4f electrons held in the core, so their levels are left out of the gap. The learned potential is poor for open 4f shells, so it melted La in place of Pm, and only the DFT relaxation tells the two apart. There Pm is trivalent, with its 4f electrons held in the core, so their levels are left out of the gap. Our DFT code has no PAW file of Eu, Gd or Yb with 4f in the core, so VASP calculated these cells. The undoped ones are our DFT code's.", "check_against_measurements": "This method missed its check: for six elements, differences between mean shifts were 0.32 V off, where 0.25 was allowed and predicting no change gives 0.44. That supports a large change's direction, and not its size. The other quantities are unchecked. No measured shift was compared for Eu. No measured shift was compared for Pm.", "limits": "There is no silicon channel, gate metal or fixed charge, and the layer was put at the interface by hand. The potentials have no explicit long-range electrostatics. PET-MAD's energies favour large dipoles more than r²SCAN's do, so it probably exaggerates differences between layers. The slab's free faces can set its gap. The melt's height is fixed by an assumed volume for each oxide, which the added thickness mostly repeats.", "note": "This is one small glass. Its step scatters from glass to glass by 0.6 to 1.2 V, depending on the layer, so only the mean of many is a prediction. A state's shares are of its weight inside VASP's PAW spheres, and another division would give other shares.", "caution": "Some of these results are doubtful; see the notes after them.", "zero_of_the_shifts": "The blank only adds HfO₂ to HfO₂, which should shift nothing, yet its vacuum step lies 0.26 ± 0.05 V from that of the stack with no layer, for an unknown cause. So the zero of these shifts is unsure by about that much, and those from the blank were mostly more negative than the measured ones.", "threshold_shift_of_all_cells_V": {"mean": -0.5, "standard_error": 0.063, "cells": 128, "mean_from_the_stack_with_no_layer": -0.236}, "r2SCAN": {"vacuum_step_hafnia_less_silica_eV": -0.705, "slab_gap_eV": 4.119, "highest_filled_state_shares": {"Si": 0.0, "O": 0.92, "Hf": 0.08, "Eu": 0.0, "Pm": 0.0}, "lowest_empty_state_shares": {"Si": 0.0, "O": 0.12, "Hf": 0.84, "Eu": 0.02, "Pm": 0.02}, "threshold_shift_V": -0.896, "largest_force_left_eV_per_angstrom": 0.092, "dopants": {"Eu": {"effective_coordination_number": 5.41, "oxygen_bond_angstrom": 2.304, "share_of_its_oxygens_on_Si": 0.42, "share_of_its_oxygens_on_Hf": 0.58}, "Pm": {"effective_coordination_number": 5.31, "oxygen_bond_angstrom": 2.356, "share_of_its_oxygens_on_Si": 0.35, "share_of_its_oxygens_on_Hf": 0.62}}, "Si_O_Si_bridges": 43, "oxygens_on_one_Si": 10, "O_O_bonds": 0}, "structure_from_the_learned_potentials": {"cell_angstrom": [10.5, 10.5, 29.0], "elements": "Si Si Si Si O Si O O O O O O O O Si O Si O O O O Si Si O Si O Si Si O Si O Si O O Si O O Si Si O Si O O O Si O Si O O O O O O O O Si O O O Si O O O O O O Si O O O Si O O O O Hf Hf Hf O O Hf O Hf O Hf O O Hf O O Hf Hf O O Hf Hf O O Hf Hf O O O O Hf O O Hf O Hf O O Hf O O O O O O O Hf O O O O Hf Hf O O O O O Hf Hf O O O O O O O O Hf Hf O Eu Eu O O O O O O O O O Pm Pm Pm O Pm Pm O Pm", "tags": "10110101010010101001100110010000001010010001110011011111001011010101111012222222211112211112212111111122111221212121221211121121221112221212222211111111111111111111", "positions_angstrom": [[7.184, 10.276, 10.428], [0.029, 0.477, 6.089], [5.943, 2.182, 11.579], [1.349, 0.906, 9.666], [0.359, 4.674, 5.45], [9.943, 3.232, 10.478], [9.82, 3.483, 7.472], [7.016, 10.352, 14.131], [0.684, 6.24, 7.659], [6.976, 9.183, 11.624], [0.181, 1.954, 5.437], [3.672, 9.9, 7.741], [0.032, 7.082, 10.178], [10.15, 7.222, 5.461], [4.589, 3.946, 9.363], [7.643, 7.976, 5.539], [10.376, 5.913, 9.059], [6.54, 6.491, 7.337], [8.519, 3.264, 5.169], [6.055, 10.263, 9.228], [0.693, 8.104, 12.659], [5.299, 6.483, 8.349], [2.772, 0.63, 7.14], [3.277, 9.677, 12.904], [7.274, 9.026, 13.266], [7.267, 3.893, 7.391], [9.726, 9.904, 8.61], [2.811, 4.726, 11.492], [4.418, 3.445, 7.84], [9.18, 8.419, 5.965], [9.658, 9.838, 5.29], [4.358, 3.107, 6.27], [4.987, 6.878, 5.258], [2.139, 1.494, 8.368], [0.418, 6.748, 11.76], [1.559, 10.446, 6.297], [3.856, 9.655, 10.406], [0.732, 6.16, 6.029], [6.57, 6.749, 5.748], [4.638, 1.266, 12.019], [3.713, 6.039, 5.921], [9.44, 8.628, 7.584], [3.912, 6.239, 7.525], [5.426, 2.889, 10.217], [4.65, 9.475, 9.005], [4.25, 5.176, 12.121], [8.556, 4.02, 8.346], [9.779, 0.637, 7.534], [7.161, 1.206, 11.149], [9.861, 5.834, 12.497], [2.232, 6.563, 5.528], [0.158, 1.895, 9.953], [5.461, 5.331, 9.439], [0.272, 8.022, 15.367], [8.473, 3.264, 9.752], [10.37, 8.828, 13.889], [7.074, 5.351, 5.098], [8.817, 5.601, 8.669], [9.777, 2.994, 12.031], [9.993, 3.36, 5.86], [0.283, 4.533, 9.906], [2.155, 0.887, 11.109], [3.708, 4.437, 5.573], [0.698, 9.944, 9.335], [3.584, 1.677, 6.181], [1.974, 6.155, 11.605], [7.146, 3.866, 5.766], [3.109, 4.236, 9.961], [5.073, 7.916, 9.053], [8.604, 10.012, 9.731], [3.526, 0.136, 11.684], [5.812, 2.971, 5.536], [8.953, 0.222, 17.952], [0.623, 6.655, 23.849], [7.627, 6.655, 23.842], [4.126, 0.036, 22.371], [5.876, 2.7, 23.472], [7.626, 0.038, 22.373], [5.876, 4.171, 22.079], [9.378, 6.7, 21.886], [9.375, 2.7, 23.478], [3.222, 3.218, 19.043], [4.278, 4.278, 17.788], [7.974, 3.055, 15.64], [9.426, 6.893, 16.584], [5.877, 6.699, 21.886], [9.376, 4.171, 22.088], [1.352, 3.343, 15.821], [8.9, 5.521, 18.104], [5.486, 8.373, 19.028], [7.348, 9.485, 18.648], [7.626, 5.286, 22.369], [7.622, 3.848, 23.899], [0.6, 5.623, 20.028], [0.626, 5.288, 22.374], [7.28, 4.307, 16.996], [7.906, 8.244, 17.005], [7.77, 7.976, 19.919], [10.441, 4.015, 18.507], [2.36, 1.587, 19.731], [5.897, 5.658, 18.077], [8.135, 5.819, 15.597], [2.372, 1.451, 21.889], [2.375, 9.424, 22.088], [9.338, 1.422, 19.728], [0.55, 0.262, 19.957], [8.704, 3.021, 18.6], [0.624, 0.038, 22.375], [5.878, 1.448, 21.889], [6.028, 6.637, 19.834], [2.372, 6.702, 21.891], [6.218, 7.851, 13.673], [4.126, 5.287, 22.37], [5.825, 3.005, 17.478], [4.128, 6.653, 23.845], [0.49, 2.811, 19.993], [9.375, 9.422, 22.083], [4.127, 3.846, 23.897], [4.178, 5.801, 20.263], [5.877, 9.42, 22.082], [4.047, 9.677, 18.318], [0.62, 2.487, 17.401], [7.653, 5.462, 20.308], [0.625, 1.406, 23.85], [10.46, 3.234, 14.485], [9.248, 6.687, 19.799], [2.376, 2.7, 23.475], [2.978, 5.979, 18.003], [7.624, 9.097, 23.899], [0.623, 9.098, 23.9], [7.752, 0.238, 20.223], [10.275, 7.749, 18.357], [2.409, 6.692, 19.724], [2.374, 7.95, 23.476], [4.126, 9.095, 23.899], [0.626, 3.848, 23.902], [2.438, 8.518, 19.113], [7.626, 1.405, 23.848], [3.879, 0.253, 20.162], [4.125, 1.404, 23.844], [2.376, 4.173, 22.086], [9.375, 1.451, 21.892], [5.876, 7.949, 23.472], [9.375, 7.949, 23.472], [0.158, 10.386, 14.04], [2.352, 6.75, 16.069], [0.959, 1.831, 13.116], [5.755, 4.902, 15.656], [8.788, 8.493, 13.607], [5.904, 10.414, 17.564], [2.455, 2.17, 14.689], [6.354, 3.122, 12.807], [0.533, 5.266, 16.632], [3.684, 8.458, 16.689], [2.242, 3.575, 12.426], [2.563, 0.554, 17.95], [4.332, 3.833, 14.079], [7.375, 0.985, 16.032], [0.684, 9.837, 17.659], [3.763, 6.592, 14.508], [8.558, 4.291, 13.608], [4.116, 7.539, 12.498], [3.125, 4.344, 16.116], [5.781, 7.245, 15.902]]}, "structure_after_r2SCAN": {"cell_angstrom": [10.5, 10.5, 29.0], "elements": "Si Si Si Si O Si O O O O O O O O Si O Si O O O O Si Si O Si O Si Si O Si O Si O O Si O O Si Si O Si O O O Si O Si O O O O O O O O Si O O O Si O O O O O O Si O O O Si O O O O Hf Hf Hf O O Hf O Hf O Hf O O Hf O O Hf Hf O O Hf Hf O O Hf Hf O O O O Hf O O Hf O Hf O O Hf O O O O O O O Hf O O O O Hf Hf O O O O O Hf Hf O O O O O O O O Hf Hf O Eu Eu O O O O O O O O O Pm Pm Pm O Pm Pm O Pm", "tags": "10110101010010101001100110010000001010010001110011011111001011010101111012222222211112211112212111111122111221212121221211121121221112221212222211111111111111111111", "positions_angstrom": [[7.161, 10.362, 10.414], [0.029, 0.477, 6.089], [5.836, 2.199, 11.613], [1.344, 0.923, 9.666], [0.359, 4.674, 5.45], [9.892, 3.247, 10.492], [9.82, 3.483, 7.472], [6.827, 10.484, 14.144], [0.684, 6.24, 7.659], [6.923, 9.303, 11.625], [0.181, 1.954, 5.437], [3.672, 9.9, 7.741], [-0.054, 7.109, 10.176], [10.15, 7.222, 5.461], [4.516, 3.981, 9.358], [7.643, 7.976, 5.539], [10.363, 5.929, 9.061], [6.54, 6.491, 7.337], [8.519, 3.264, 5.169], [6.039, 10.302, 9.204], [0.466, 8.12, 12.685], [5.299, 6.483, 8.349], [2.772, 0.63, 7.14], [3.131, 9.631, 12.886], [7.074, 9.157, 13.282], [7.267, 3.893, 7.391], [9.726, 9.904, 8.61], [2.702, 4.814, 11.402], [4.418, 3.445, 7.84], [9.18, 8.419, 5.965], [9.658, 9.838, 5.29], [4.358, 3.107, 6.27], [4.987, 6.878, 5.258], [2.139, 1.494, 8.368], [0.266, 6.762, 11.778], [1.559, 10.446, 6.297], [3.883, 9.606, 10.43], [0.732, 6.16, 6.029], [6.57, 6.749, 5.748], [4.62, 1.184, 12.076], [3.713, 6.039, 5.921], [9.44, 8.628, 7.584], [3.912, 6.239, 7.525], [5.219, 2.884, 10.277], [4.655, 9.476, 9.008], [4.15, 5.266, 12.012], [8.556, 4.02, 8.346], [9.779, 0.637, 7.534], [7.098, 1.309, 11.112], [9.72, 5.811, 12.487], [2.232, 6.563, 5.528], [0.181, 1.923, 10.034], [5.466, 5.316, 9.423], [0.004, 8.088, 15.383], [8.451, 3.234, 9.721], [10.146, 8.87, 13.894], [7.074, 5.351, 5.098], [8.817, 5.601, 8.669], [9.613, 2.998, 12.021], [9.993, 3.36, 5.86], [0.243, 4.547, 9.926], [2.19, 0.88, 11.067], [3.708, 4.437, 5.573], [0.69, 9.958, 9.338], [3.584, 1.677, 6.181], [1.849, 6.226, 11.618], [7.146, 3.866, 5.766], [3.018, 4.379, 9.854], [5.086, 7.923, 9.034], [8.587, 10.076, 9.717], [3.499, 0.087, 11.695], [5.812, 2.971, 5.536], [8.544, 0.223, 17.747], [0.24, 6.662, 23.646], [7.243, 6.662, 23.638], [3.743, 0.043, 22.168], [5.492, 2.708, 23.268], [7.242, 0.045, 22.17], [5.492, 4.178, 21.876], [8.995, 6.707, 21.683], [8.992, 2.707, 23.275], [2.947, 3.118, 18.762], [4.013, 4.254, 17.588], [7.802, 3.075, 15.533], [9.086, 6.905, 16.455], [5.494, 6.706, 21.683], [8.993, 4.178, 21.884], [1.163, 3.353, 15.759], [8.551, 5.517, 17.919], [5.102, 8.415, 18.968], [6.96, 9.462, 18.496], [7.243, 5.293, 22.165], [7.238, 3.855, 23.696], [0.226, 5.613, 19.841], [0.243, 5.295, 22.171], [7.017, 4.343, 16.791], [7.494, 8.16, 16.865], [7.388, 7.95, 19.735], [10.101, 4.003, 18.343], [1.986, 1.562, 19.495], [5.571, 5.636, 17.909], [7.893, 5.8, 15.388], [1.989, 1.458, 21.686], [1.991, 9.431, 21.884], [8.958, 1.43, 19.545], [0.153, 0.247, 19.748], [8.361, 3.016, 18.426], [0.24, 0.045, 22.171], [5.494, 1.455, 21.685], [5.644, 6.64, 19.658], [1.989, 6.709, 21.687], [5.96, 8.004, 13.613], [3.742, 5.294, 22.167], [5.56, 2.971, 17.178], [3.744, 6.66, 23.641], [0.141, 2.799, 19.826], [8.991, 9.43, 21.879], [3.743, 3.853, 23.694], [3.808, 5.793, 20.094], [5.493, 9.427, 21.879], [3.697, 9.653, 18.126], [0.361, 2.469, 17.295], [7.266, 5.457, 20.116], [0.242, 1.413, 23.646], [10.322, 3.272, 14.406], [8.851, 6.666, 19.629], [1.992, 2.707, 23.271], [2.668, 5.894, 17.883], [7.241, 9.104, 23.696], [0.239, 9.105, 23.697], [7.391, 0.226, 20.035], [9.862, 7.764, 18.226], [2.035, 6.654, 19.536], [1.991, 7.958, 23.272], [3.743, 9.102, 23.695], [0.242, 3.855, 23.698], [2.023, 8.436, 18.778], [7.242, 1.412, 23.645], [3.472, 0.228, 19.967], [3.742, 1.411, 23.64], [1.992, 4.18, 21.882], [8.992, 1.458, 21.689], [5.493, 7.956, 23.268], [8.991, 7.956, 23.269], [-0.003, 10.413, 14.028], [2.091, 6.789, 15.941], [0.853, 1.799, 13.043], [5.507, 4.933, 15.487], [8.559, 8.558, 13.652], [5.528, 10.432, 17.458], [2.339, 2.239, 14.624], [6.192, 3.188, 12.827], [0.239, 5.23, 16.566], [3.612, 8.35, 16.542], [2.17, 3.629, 12.318], [2.175, 0.464, 17.754], [4.103, 3.963, 13.952], [6.933, 1.12, 16.046], [0.262, 9.798, 17.617], [3.569, 6.57, 14.366], [8.436, 4.225, 13.577], [3.976, 7.552, 12.475], [2.892, 4.43, 15.927], [5.526, 7.209, 15.735]]}, "notes_on_the_results": {"known_limit": "Where our DFT code holds a lanthanide's 4f shell in the core, it uses pslibrary's PAW files with an added f projector. That projector was set by agreement with VASP, so a repeat in VASP isn't wholly independent. "}, "run_times": ["melt and quench of 2 cells with the learned potential PET-MAD, 64 runs (164 atoms): 1,916 to 7,999 s each on 4 vCPUs (AMD EPYC, Intel Xeon).", "r²SCAN relaxation in VASP, 128 runs (164 atoms): 861 to 7,116 s each on 16 vCPUs (AMD EPYC, Intel Xeon).", "HSE06 single point in VASP, 4 runs (164 atoms): 1,146 to 2,007 s each on 16 vCPUs (AMD EPYC)."]}